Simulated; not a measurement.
{"formula": "SrF2", "space_group": "Fm-3m", "property": "lattice thermal conductivity", "of": {"temperature_K": 600}, "method": {"name": "the phonons' Boltzmann equation with three-phonon, four-phonon and isotope scattering, and wave-like tunnelling between branches, on forces from r²SCAN", "program": "The DFT code, phono3py 4.13 and FourPhonon 1.3, with our own scripts for the force constants", "known_error": "In our tests near 300 K, some in PBEsol, crystals that were too anharmonic for this method or had imaginary modes came out at 0.3 to 4 times the measured value."}, "notes": ["Wavevectors q are in the reciprocal axes of the conventional cell.", "The remaining notes are on the crystal's structure and ground state.", "The gap of a halide in r²SCAN is typically 25 to 35% too narrow, by our tests."], "caution": "Some of these results are doubtful; see the notes after them.", "structure": {"cell": {"a": 5.791}, "sites": [["Sr", "4a", 0, 0, 0], ["F", "8c", 0.25, 0.25, 0.25]], "relaxed_in": "r²SCAN", "starting_structure": "a calculated one from the Materials Project"}, "values": {"conductivity_W_per_m_K": null}, "measured": ["The measured thermal conductivity of the lattice is 9.3 W/(m K), at 300 K, on a crystal (quoted by Karimov et al., 2019).", "Defects scatter too, so a real sample's value tends to lie below a perfect crystal's."], "ground_state": {"method": "r²SCAN", "program": "dft", "energy_above_hull_meV_per_atom": 0, "magnetic_order": "none"}, "notes_on_the_results": {"notes": ["The conductivity isn't settled, since in displacements as large as thermal motion's at 600 K the cubic forces are 30.0% of the harmonic ones, and we trust force constants of the lattice at rest only up to 30%. Its phonons' widths are on average 5.4% of their frequencies. The fitted force constants give no imaginary phonon.", "The solution itself came to 4.64 W/(m K), as a mean over directions. That and the figures below may be far off, and count as no values. In our tests, crystals that were too anharmonic mostly came out at 0.4 to 0.9 times their measured conductivities, but CuI at 4 times. The force constants were fitted to the forces in 70 randomly displaced supercells, with Born charges found by perturbation theory with r²SCAN.", "The heat capacity is 2.50 MJ/(m³ K). In displacements as large as classical thermal motion's, the cubic forces are 30% of the harmonic ones. The strongest bonds set that figure, which says little of a loosely held atom. Over all the modes, most of which carry little heat, the phonons' widths are on average 5.4% of their frequencies. Four-phonon collisions make 16% of the scattering of those that carry the heat.", "Half of the heat is carried by phonons below 76 cm⁻¹, and nine tenths below 225, in a spectrum that reaches 387. Half is carried by free paths of over 9.6 nm, in modes that hold 2.1% of the heat capacity. Half is carried by phonons that are faster than 2.8 km/s, and half by those that live longer than 3.4 ps. These medians follow whichever modes still carry the heat, so more scattering can raise them.", "By frequency, in steps of 25 cm⁻¹ from zero, the shares of the heat are 10, 24, 15, 13, 11, 6, 4, 2, 5 and 5%, with 5% above 250. By branch, counted from the lowest at each wavevector, the first 6 carry 22, 33, 29, 2, 4 and 6%, and the other 3 together 3%.", "These are the 8 modes with the largest shares of the heat on this mesh of 4,913 wavevectors, each with its number of equivalent wavevectors, its frequency, speed and lifetime, and their joint share: branch 3 at q = (2/17, 0, 0), ×6, 37 cm⁻¹, 5.4 km/s, 39 ps, 4.5%; branch 1 at q = (1/17, 1/17, 1/17), ×8, 17 cm⁻¹, 2.9 km/s, 86 ps, 4.2%; branch 2 at q = (1/17, 1/17, 1/17), ×8, 17 cm⁻¹, 2.9 km/s, 86 ps, 4.2%; branch 3 at q = (1/17, 1/17, 1/17), ×8, 31 cm⁻¹, 5.2 km/s, 24 ps, 3.8%; branch 2 at q = (2/17, 2/17, 0), ×12, 29 cm⁻¹, 2.9 km/s, 62 ps, 3.6%; branch 3 at q = (3/17, 1/17, 1/17), ×24, 59 cm⁻¹, 5.1 km/s, 9.4 ps, 3.1%; branch 3 at q = (2/17, 2/17, 0), ×12, 50 cm⁻¹, 5.1 km/s, 10 ps, 1.9%; branch 2 at q = (3/17, 3/17, 1/17), ×24, 43 cm⁻¹, 2.7 km/s, 20 ps, 1.6%. The modes nearest Γ also stand for the longer waves that the mesh misses, so their shares, and those of the lowest frequencies, depend on the mesh. The four-phonon rates are sampled at random, so the lifetime and share of a mode that is scattered mostly that way can be far off.", "It would be 24% higher without four-phonon scattering, the same with one isotope of each element, and 3% lower by relaxation times, which treat every collision as resisting the flow. Tunnelling between modes gives 6% of it, or 0.27 W/(m K), which is left out of the shares of the heat above. Our own correction for the longest sound waves, which phono3py's mesh samples poorly, gives 9% of the conductivity. In grains of 100 nm, whose walls scatter every phonon, it is 3.57 W/(m K), or 77% as much. Of the heat in those grains, tunnelling aside, half is carried below 99 cm⁻¹ and nine tenths below 235, and the lowest three branches carry 79%. Tunnelling isn't calculated again for the mean values without four-phonon scattering, with one isotope of each element and in grains, but is held at 0.27 W/(m K).", "By the fitted force constants, the lowest optical mode at Γ is 221 cm⁻¹, with 70% of its kinetic energy on F and 30% on Sr; and the lowest mode of the waves that double the cell, at L, is 94 cm⁻¹, moving the atoms mostly across the wavevector, with 86% of its kinetic energy on Sr and 14% on F.", "At 600 K its phonons are strongly damped. Heat then also shifts their frequencies, which is left out, and can change the value by a third or more.", "A separate calculation of its harmonic spectrum, by frozen waves, found no imaginary mode at its own wavevectors.", "The remaining notes are on the crystal's structure and ground state.", "The crystal's relaxation began in space group Pnma with 12 atoms in the primitive cell, and ended within 0.03 Å of the higher symmetry of space group Fm-3m."]}, "run_times": {"this_property": ["Drawing of randomly displaced supercells: 1 s on 4 vCPUs (Intel Xeon).", "r²SCAN single point, 74 runs: from 6 s (18 atoms, 2×2×2 k-mesh) to 21 s (30 atoms, 15 k-points) on 4 vCPUs (AMD EPYC), summing to 14 min.", "r²SCAN DFPT permittivity and Born charges with their ground state (3 atoms, 6×6×6 k-mesh, further k-points of its own for the field's response): 6 s on 4 vCPUs (AMD EPYC).", "phono3py and FourPhonon, phonon Boltzmann transport with three-phonon scattering and randomly sampled four-phonon processes, after a fit of force constants to given forces (3 atoms, 4,913 three-phonon q-points): 83 s on 16 vCPUs (AMD EPYC).", "Together these used 77 vCPU-minutes."]}}